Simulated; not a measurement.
{"formula": "MgTaF6", "space_group": "C2/m", "property": "refractive index and optical absorption", "method": {"name": "r²SCAN by independent particles, moved to HSE06's gap, without excitons, local fields, phonons or spin–orbit coupling", "program": "dft", "known_error": "We have no test on magnets, and in our tests on 54 other crystals with direct gaps over 1.2 eV, it missed the refractive index measured below the gap by 3% on average."}, "notes": ["Spin–orbit coupling, which is left out, may change the gap and this spectrum.", "The onsets share the error of HSE06's gap. In our one test on a magnet of a 4d or 5d metal HSE06's gap was about 2 eV wider than the measured one, and in 44 magnetic insulators of 3d metals it missed by 0.7 eV on average.", "Coordinates of k are in the reciprocal axes of the conventional cell.", "The remaining notes are on the crystal's structure and ground state.", "The magnetic orders were compared without spin–orbit coupling, which is strong on Ta, and can change which is lowest.", "r²SCAN can choose the wrong magnetic order, or give one to a crystal that really has none."], "caution": "Some of these results are doubtful; see the notes after them.", "structure": {"cell": {"a": 8.987, "b": 5.749, "c": 5.218, "beta": 120.56}, "sites": [["Mg", "2a", 0, 0, 0], ["Ta", "2d", 0, 0.5, 0.5], ["F", "4i", 0.2453, 0, 0.3213], ["F", "8j", 0.0485, 0.2436, 0.7852]], "relaxed_in": "r²SCAN", "starting_structure": "a guess, made by putting other elements into a structure that a learned potential had relaxed, and scaling its cell"}, "values": {"refractive_index_at_long_wavelengths": 1.46, "electronic_permittivity": 2.12, "refractive_index_at_589_nm": 1.48, "refractive_index_at_589_nm_by_polarisation": {"nearly perpendicular to the bc plane": 1.47, "at 4° from c": 1.48, "along b": 1.48}, "birefringence_at_long_wavelengths": 0.01, "birefringence_at_589_nm": 0.012, "abbe_number": null, "onset_of_direct_absorption_at_1_per_μm_eV": 2.42, "onset_above_band_gap_eV": 0.14, "onset_of_direct_absorption_at_10_per_μm_eV": 8.7, "direct_absorption_at_589_nm_per_μm": 0, "efficiency_of_an_ideal_solar_cell_0.5_μm_thick_by_direct_absorption_percent": 3.1}, "ground_state": {"method": "r²SCAN", "program": "dft", "energy_above_hull_meV_per_atom": 74, "magnetic_order": "ferromagnetic", "kind_of_order_is_decided_in_this_method": false}, "notes_on_the_results": {"notes": ["Every transition is moved up by 1.31 eV, which makes the least direct gap 2.36 eV, as in HSE06. The band gap in HSE06 is 2.28 eV, and without phonons nothing is absorbed between the two.", "The transition across r²SCAN's least direct gap, at the zone-boundary point k = (0.5, 0.5, −0.5), is forbidden or nearly so: its Kane energy 2|p|²/m is under 0.01 eV. No transition at that point up to 3.0 eV higher has a mean Kane energy of 1 eV.", "Some polarisation reaches 1 per μm at 2.40 eV, and each has done so by 5.18 eV. But they don't all reach it at once until 6.34 eV.", "Up to 9 eV, the mean ε₂, smoothed, has a peak of 0.21 at 6.6 eV.", "The mean index doesn't rise from 656 nm to 486, where it is 1.47 and 1.41, so it has no Abbe number.", "Sunlight (AM1.5G) offers 9.3 mA/cm² above the band gap of 2.28 eV, of which a film 500 nm thick on a mirror, with no reflection at its front, absorbs 1.8 by direct transitions. With only the radiative loss of a perfect absorber with that gap, a film's efficiency would be 3.1%. That is as uncertain as the absorption near the edge.", "The shift exceeds the gap that it corrects, so the strength of the absorption near the edge is uncertain. Where that absorption is strong, the index is uncertain too, even at long wavelengths. In a magnet one shift for all transitions is crude, and those within an ion's own shell, which colour many such crystals, are missing.", "The remaining notes are on the crystal's structure and ground state.", "The crystal's relaxation began in space group Fm-3m with 8 atoms in the primitive cell, and didn't keep that symmetry.", "The magnetic order is undecided, since the lowest states are too close to rank with confidence.", "The gap depends on the order: in r²SCAN and on the same k-points, another state, with opposed spins and no net moment, has a gap that is 0.06 eV wider.", "Without a U, the gap in r²SCAN of a compound with moments on an open d shell can be several times too narrow."]}, "run_times": {"this_property": ["HSE06 single point with band energies (8 atoms, 60 k-points, bands at 6 k-points, spin-polarised): 28 s on 16 vCPUs (AMD EPYC).", "r²SCAN single point with independent-particle optics, 2 runs (8 atoms, 7×7×7 k-mesh, spin-polarised): 19 s (1 k-point for the optics, 17 empty bands) and 84 s (31 empty bands) on 16 vCPUs (AMD EPYC).", "Together these used 35 vCPU-minutes."]}}